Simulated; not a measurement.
{"formula": "KTbGeS4", "space_group": "P2_1", "property": "Pockels effect", "method": {"name": "r²SCAN perturbation theory for χ⁽²⁾, the Raman tensors and the Born charges, and r²SCAN+rVV10 finite displacements for the vibrations at Γ, in a clamped cell at 0 K and at low optical frequency", "program": "Our DFT code, with our own scripts for combining those by Veithen, Gonze and Ghosez's formula", "known_error": "In our tests on ten bulk crystals with gaps over 1.5 eV in r²SCAN, a main entry was typically 16% from the measured one and 0.6 to 1.3 times it, but three or four times off against films of AlN and GaN, and other entries were rougher."}, "notes": ["r is in Voigt's notation, with x along a, y along b and z normal to both. Symmetry gives the entries that aren't listed, and all change sign in the inverted crystal.", "Each largest value is over all polarisations of the light and directions of the field. The field's sense, which isn't given, is the one that makes r positive, and its parts' signs follow that.", "A field E changes the refractive index n by −n³rE/2.", "The electrons' and the ions' parts are given for the six largest entries only.", "The tests that give the known error had no compound of Tb.", "The remaining notes are on the crystal's structure and ground state.", "Tb is calculated as trivalent, with its 4f electrons held in the core, so their moment and levels are left out. Its PAW file is pslibrary's, regenerated with an added f projector that was set by agreement with VASP.", "The gap in r²SCAN+rVV10 is usually too narrow, but the 4f levels that are left out, above all Pr's and Tb's, can really lie inside a wide gap, and make the real one narrower still."], "values": {"largest_r_pm_per_V": 3.81, "largest_n3r_pm_per_V": 40.3, "largest_n3r_over_the_permittivity_along_the_field_pm_per_V": 3.78, "of_the_largest_r": {"light_polarised": "along b", "field": "along b", "electrons_part_pm_per_V": 1.71, "ions_part_pm_per_V": 2.1, "clamped_permittivity_along_the_field": 10.7, "vibrations_that_give_most": [{"frequency_cm-1": 96, "part_pm_per_V": 1.12, "kinetic_energy": "46% on S, 29% on Tb and 17% on Ge"}, {"frequency_cm-1": 384, "part_pm_per_V": 0.79, "kinetic_energy": "90% on S and 10% on Ge"}, {"frequency_cm-1": 380, "part_pm_per_V": -0.73, "kinetic_energy": "79% on S and 21% on Ge"}]}, "r_pm_per_V": {"r22": -3.81, "r32": 1.17, "r52": -0.78, "r43": 0.62, "r12": 0.48, "r61": 0.27, "r63": -0.23, "r41": -0.04}, "electrons_parts_pm_per_V": {"r22": -1.71, "r32": 0.68, "r52": -0.08, "r43": 0.54, "r12": 0.31, "r61": 0.33}, "ions_parts_pm_per_V": {"r22": -2.1, "r32": 0.49, "r52": -0.7, "r43": 0.08, "r12": 0.17, "r61": -0.06}, "refractive_indices_for_light_polarised": {"at θ = 3° from z and φ = 0° from x": 1.955, "along b": 2.196, "at θ = 87° from z and φ = 180° from x": 2.25}}, "structure": {"cell": {"a": 6.466, "b": 6.64, "c": 8.518, "beta": 107.81}, "sites": [["K", "2a", 0.2389, 0, 0.4374], ["Tb", "2a", 0.2707, 0.0145, 0.9478], ["Ge", "2a", 0.2782, 0.4805, 0.1781], ["S", "2a", 0.0682, 0.4172, 0.9247], ["S", "2a", 0.0769, 0.478, 0.3415], ["S", "2a", 0.4714, 0.7413, 0.7767], ["S", "2a", 0.4854, 0.7517, 0.2067]], "relaxed_in": "r²SCAN+rVV10", "starting_structure": "a measured one from the Crystallography Open Database"}, "ground_state": {"method": "r²SCAN+rVV10", "program": "our DFT code", "energy_above_hull_meV_per_atom": 0, "magnetic_order_without_4f_moments": "none"}, "notes_on_the_results": {"notes": ["The electrons' response keeps r²SCAN's own gap, which is about 2.8 eV on its k-mesh, though a mesh can miss the band edges. The cell is clamped, as above its acoustic resonances, so the part that a piezoelectric strain adds is left out.", "The product n³r is largest for about the same light and field as r.", "The ratio of n³r to the clamped permittivity along the field is largest for about the same light and field as r."]}, "run_times": {"this_property": ["Our DFT code, r²SCAN DFPT Raman tensors and χ⁽²⁾ with their ground state (14 atoms, 48 k-points, 144-point k-mesh for the field's response in a reduced basis): 22 min on 16 vCPUs (Intel Xeon).", "Our DFT code, r²SCAN+rVV10 finite-difference Γ-point phonons with their ground state (14 atoms, 48 k-points): 18 min on 16 vCPUs (AMD EPYC).", "Our DFT code, r²SCAN DFPT permittivity and Born charges with their ground state (14 atoms, 48 k-points, 192-point k-mesh for the field's response in a reduced basis, 640-point k-mesh for the sum of the electric susceptibility): 2.8 min on 16 vCPUs (AMD EPYC).", "Together these used 11 vCPU-hours."]}}